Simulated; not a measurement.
{"formula": "Sr2ZnS3", "space_group": "Pnma", "property": "Seebeck coefficient against doping and temperature", "of": {"carriers": "electrons"}, "method": {"name": "Boltzmann equation at a constant relaxation time, on HSE06's bands with spin–orbit coupling, as our own script fitted them to its levels and r²SCAN's", "program": "The DFT code and BoltzTraP2 26.3.1", "known_error": "In our only tests with gaps over 1 eV in r²SCAN, on three oxides and TiCoSb, whose gaps reach 2.2 eV, it fell short of all 14 measured coefficients, typically by a third. Our checks add no k-points between the lines that a note describes, so a value can occasionally be off by several times what they show, above all where many bands cross near an edge, as in a supercell."}, "notes": ["Each mass is that of one parabolic band with as many electrons and the same conductivity or Seebeck coefficient.", "The values without an axis are for grains of all orientations side by side.", "While one sign of carrier conducts, the coefficient depends on how the relaxation time changes with energy, and not on its length. The second set of values has scattering in proportion to the density of states, which in doped crystals missed measurements by more, nearly always falling short, and sometimes had the wrong sign.", "Doping only moves the Fermi level in the static crystal's bands, which is crude at 10²¹ per cm³. Phonon drag and polarons are left out, and whether the crystal can be so doped or so heated isn't calculated.", "The remaining notes are on the crystal's structure and ground state.", "The gap in r²SCAN is typically 20 to 30% too narrow, by our tests."], "caution": "Some of these results are doubtful; see the notes after them.", "structure": {"cell": {"a": 8.481, "b": 4.072, "c": 16.438}, "sites": [["Sr", "4c", 0.0804, 0.25, 0.2149], ["Sr", "4c", 0.2424, 0.25, 0.9579], ["Zn", "4c", 0.128, 0.25, 0.6338], ["S", "4c", 0.0061, 0.25, 0.4006], ["S", "4c", 0.1812, 0.25, 0.7737], ["S", "4c", 0.3737, 0.25, 0.5719]], "relaxed_in": "r²SCAN", "starting_structure": "a calculated one from the Materials Project"}, "values": {"net_doping_per_cm3": [1e+18, 1e+19, 1e+20, 1e+21], "seebeck_coefficient_microvolt_per_K": {"300 K": [-406, -216, -73, null], "600 K": [-501, -306, -134, null], "900 K": [-560, -363, -180, null]}, "seebeck_coefficient_with_scattering_by_density_of_states_microvolt_per_K": {"300 K": [-360, -172, -40, null], "600 K": [-446, -252, -84, null], "900 K": [-498, -302, -122, null]}, "seebeck_coefficient_by_axis_microvolt_per_K": {"a": {"300 K": [-405, -215, -72, null], "600 K": [-499, -303, -130, null], "900 K": [-552, -355, -170, null]}, "b": {"300 K": [-408, -217, -77, null], "600 K": [-507, -312, -142, null], "900 K": [-571, -374, -193, null]}, "c": {"300 K": [-403, -212, null, null], "600 K": [-484, -288, null, null], "900 K": [-527, -329, -139, null]}}, "conductivity_over_relaxation_time_1e18_per_ohm_m_s": {"300 K": [0.062, 0.61, 5.8, null], "600 K": [0.059, 0.59, 5.6, null], "900 K": [0.056, 0.56, 5.4, null]}, "conductivity_over_relaxation_time_by_axis_1e18_per_ohm_m_s": {"a": {"300 K": [0.051, 0.5, 4.7, null], "600 K": [0.048, 0.48, 4.5, null], "900 K": [0.045, 0.44, 4.2, null]}, "b": {"300 K": [0.1, 1.0, 10, null], "600 K": [0.1, 1.0, 10, null], "900 K": [0.1, 1.0, 9.9, null]}, "c": {"300 K": [0.03, 0.3, null, null], "600 K": [0.027, 0.27, null, null], "900 K": [0.023, 0.23, 2.0, null]}}, "fermi_level_above_the_conduction_band_bottom_eV": {"300 K": [-0.06, 0.01, 0.15, null], "600 K": [-0.17, -0.04, 0.13, null], "900 K": [-0.31, -0.12, 0.09, null]}, "conductivity_mass_in_electron_masses": {"300 K": [0.46, 0.46, 0.48, null], "600 K": [0.48, 0.48, 0.5, null], "900 K": [0.5, 0.5, 0.53, null]}, "seebeck_mass_in_electron_masses": {"300 K": [0.51, 0.51, 0.54, null], "600 K": [0.53, 0.53, 0.56, null], "900 K": [0.56, 0.56, 0.58, null]}, "highest_power_factor_over_relaxation_time_1e10_W_per_m_K2_s": {"300 K": 3.4, "600 K": 10, "900 K": 19}, "doping_at_that_power_factor_per_cm3": {"300 K": 4e+19, "600 K": 1e+20, "900 K": 1e+21}, "seebeck_coefficient_at_that_power_factor_microvolt_per_K": {"300 K": -124, "600 K": -120, "900 K": -70}, "with_a_coefficient_of_at_least_100_microvolt_per_K": {"highest_power_factor_over_relaxation_time_1e10_W_per_m_K2_s": {"900 K": 19}, "doping_at_that_power_factor_per_cm3": {"900 K": 2e+20}, "seebeck_coefficient_at_that_power_factor_microvolt_per_K": {"900 K": -130}}, "gap_of_these_bands_eV": 3.36}, "ground_state": {"method": "r²SCAN", "program": "dft", "energy_above_hull_meV_per_atom": 36, "magnetic_order": "none"}, "notes_on_the_results": {"notes": ["The bands are r²SCAN's, corrected by a fit to HSE06's own levels at 35 k-points. Near the edges the fit misses a point that is left out of it by about 2 meV, on average.", "The bands have a gap of 3.36 eV, against a gap of 2.78 eV in r²SCAN with spin–orbit coupling.", "The sums count the calculated bands' states within 1.2 eV of the band edges, with BoltzTraP2's limit on the Fermi function's argument (fd._FD_XMAX) set to 60. For the second set, our script finds the mean squared velocity at each energy in bins of 0.005 meV, on up to eight randomly shifted k-meshes.", "BoltzTraP2 interpolated the bands from 324 k-points that symmetry leaves distinct, and misses further points near the edges by about 3 meV. The crystal's lattice planes lie up to 16.4 Å apart, so each k-point near a band edge was put on a line of 16 across the zone, at right angles to those planes. As a check, the sums were repeated with lines of half as many, and with a Fourier series that is smoother from one line to the next, each time with other random shifts. That changes the given tables of Seebeck coefficients and conductivities by 5% or less, with a coefficient's size taken as at least 86 μV/K and at most 500. Any that it changes by over 5%, or doesn't give, is null, as is an axis's coefficient wherever its conductivity is. So is any mass or power factor that rests on one, or itself changes by over 10%, or whose best doping isn't settled.", "A Seebeck coefficient is also null where the Fermi level would lie over 0.5 eV beyond the gap, which wasn't calculated.", "The highest power factor is sought among the dopings of 10¹⁷ to 10²¹ per cm³ that give the coefficient the carriers' own sign, and leave the Fermi level within 0.5 eV of the gap. At 900 K it is still rising at one of those limits. At 900 K its coefficient is under 100 μV/K in size, so the carriers' own conduction of heat would leave a poor thermoelectric."]}, "run_times": {"this_property": ["r²SCAN+SOC single point with band energies, 5 runs (24 atoms, 16 k-points): from 29 s (bands at 5 k-points) to 1.8 min (bands at 53 k-points) on 16 vCPUs (Intel Xeon), summing to 4.8 min.", "Gaussian-process model of a hybrid's correction to the bands, 3 runs: 1 to 2 s each on 4 vCPUs (AMD EPYC), summing to 4 s.", "HSE06+SOC single point with band energies, 4 runs (24 atoms, 8 k-points, light settings): from 3.4 min (bands at 6 k-points) to 5.5 min (bands at 9 k-points) on 32 vCPUs (Intel Xeon), summing to 17 min.", "r²SCAN+SOC single point with band energies, 4 runs (24 atoms, 16 k-points): from 65 s (bands at 58 k-points) to 2.0 min (bands at 59 k-points) on 16 vCPUs (Intel Xeon), summing to 6.8 min.", "BoltzTraP2, band interpolation and Boltzmann transport, 3 runs (24 atoms, 24 bands): from 25 s (174 irreducible k-points) to 44 s (324 irreducible k-points) on 4 vCPUs (AMD EPYC), summing to 1.7 min.", "Together these used 12 vCPU-hours."]}}